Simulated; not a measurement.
{"formula": "MnInCl2F", "space_group": "P4/mmm", "property": "relaxed structure and formation energy", "method": {"name": "r²SCAN+U (U = 1.7 eV on Mn)", "program": "dft", "known_error": "On oxides and halides with a U in our tests, it missed measured formation enthalpies by 0.03 eV per atom and volumes by 1% on average. Its competing phases and elements may have used any of our builds. Put on one zero, their energies agreed within 0.13 meV per atom in nine of ten, but about one magnetic run in fifty ended in another state."}, "notes": ["A learned potential took the relaxation's first steps, and DFT finished it. No distortion of lower symmetry was looked for, except any that an order of spins or orbitals brings, so the crystal may be unstable against one.", "The hull is built from a list of measured and predicted phases of these elements, in the same method. Most of those were relaxed by a learned potential and then loosely by DFT, which in a few left the potential's cell as it was.", "The energies of the metals with a U, and of O₂, F₂ and Cl₂, each have a shift that is fitted to measured formation enthalpies.", "In our tests on fluorides of Cr and Co, the method favoured the metal's higher valence by about 0.2 eV per metal atom, which bears on the energy above the hull.", "The formation energy is relative to Mn's fitted energy, tetragonal In, Cl₂'s fitted energy and F₂'s fitted energy.", "Our list of phases has no other structure of this formula, so none was compared.", "Its gap is called direct or indirect in the zone of the magnetic cell, which is twice as large as the crystal's primitive cell and folds its bands.", "In our tests on five chlorides and bromides, the gap in r²SCAN with a U was up to 1.5 eV too narrow. We have tested no fluoride, whose gap may be several eV too narrow.", "r²SCAN+U can choose the wrong magnetic order, or give one to a crystal that really has none."], "structure": {"cell": {"a": 5.195, "c": 4.047}, "sites": [["Mn", "1a", 0, 0, 0], ["In", "1d", 0.5, 0.5, 0.5], ["Cl", "2f", 0, 0.5, 0], ["F", "1b", 0, 0, 0.5]], "relaxed_in": "r²SCAN+U (U = 1.7 eV on Mn)", "before_relaxation": {"source": "a calculated one from the Alexandria database", "space_group": "P4/mmm", "cell": {"a": 5.257, "c": 4.12}, "sites": [["Mn", "1a", 0, 0, 0], ["In", "1d", 0.5, 0.5, 0.5], ["Cl", "2f", 0, 0.5, 0], ["F", "1b", 0, 0, 0.5]]}}, "values": {"formation_energy_eV_per_atom": -1.74, "energy_above_hull_meV_per_atom": 29, "band_gap_eV": 2.13, "gap_is_direct": true, "least_direct_gap_eV": 2.13, "density_g_per_cm3": 3.95, "volume_Å3_per_atom": 21.84, "magnetic_order": "antiferromagnetic", "kind_of_order_is_decided_in_this_method": true, "net_moment_μB_per_formula_unit": 0.0, "dimensions_of_bonding": 3, "is_polar": false, "nearest_neighbours_Å": {"Mn–F": 2.02, "Mn–Cl": 2.6, "In–Cl": 3.29}, "neighbours": {"Mn": "2 F at 2.02 Å (180° apart) and 4 Cl at 2.60 Å [MnF₂Cl₄ octahedron]", "In": "8 Cl at 3.29 Å [InCl₈ cube]", "Cl": "2 Mn at 2.60 Å (180° apart) and 4 In at 3.29 Å", "F": "2 Mn at 2.02 Å (180° apart)"}, "shortest_distances_of_other_pairs_Å": {"In–F": 3.67}, "lowest_mixture_of_other_formulas": [{"formula": "MnInCl3", "space_group": "Pnma", "share_of_atoms": 0.5, "formation_energy_eV_per_atom": -1.378, "structure_is_by_analogy": true}, {"formula": "MnF2", "space_group": "P4_2/mnm", "share_of_atoms": 0.3, "formation_energy_eV_per_atom": -2.953, "structure_is_from": "the Materials Project"}, {"formula": "InCl", "space_group": "P2_13", "share_of_atoms": 0.2, "formation_energy_eV_per_atom": -0.968, "structure_is_from": "the Materials Project"}], "energy_above_that_mixture_meV_per_atom": 29}, "notes_on_the_results": {"notes": ["Through its 4 Cl and 2 F, Mn shares edges with 8 In, and corners with 6 Mn (Mn–F/Cl–Mn 180°). Through its 8 Cl, In shares faces with 2 In, edges with 8 Mn and 4 In, and corners with 8 In.", "Occupations of the d shells' natural orbitals, out of 1 for each spin, with U = 1.7 eV on Mn: Mn, majority 1.00 × 3, 0.99, 0.98 and minority 0.09, 0.08, 0.03 × 2, 0.02."]}, "run_times": {"relaxation_and_ground_state": ["The learned potential PET-OMat, first guess at the structure, which DFT may not use (5 atoms): 8 s on 4 vCPUs (Intel Xeon).", "r²SCAN+U single point, 10 runs (spin-polarised): from 4 s (5 atoms, 72 k-points) to 6 s (10 atoms, 54 k-points, light settings) on 4 vCPUs (AMD EPYC), summing to 49 s.", "r²SCAN+U relaxation, 2 runs (5 atoms, spin-polarised): 8 s (72 k-points, 5 steps) and 12 s (350 k-points, 4 steps) on 4 vCPUs (AMD EPYC).", "r²SCAN+U relaxation (10 atoms, 192 k-points, spin-polarised, 4 steps): 11 s on 16 vCPUs (Intel Xeon).", "r²SCAN+U single point with band energies (10 atoms, 192 k-points, bands at 36 k-points, spin-polarised): 12 s on 16 vCPUs (Intel Xeon).", "r²SCAN+U single point with band energies (10 atoms, 192 k-points, bands at 3 k-points, spin-polarised): 15 s on 4 vCPUs (Intel Xeon).", "Together these used 12 vCPU-minutes."]}}